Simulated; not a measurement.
{"step": "HI* + O* → OH* + I*", "face": "Mo₃Si(110)", "about": "Part of a network of reactions for the thermal atomic layer deposition of Mo3Si on itself. The slab was cut from the crystal at rev-vdW-DF2's lattice (a = 4.891 Å), and is 6.7 Å thick, with its lowest 44% of atoms held and Si outermost. In rev-vdW-DF2 it had the lowest surface energy of 15 endings of 5 low-index faces that aren't polar, each in its smallest cell, at chemical potentials midway between those of the film's equilibria with its two neighbouring solids. In rev-vdW-DF2's tests of this slab with Cl, CO and an adatom, a finer k-mesh than the energies' moved an energy of adsorption by up to 0.008 eV (0.5%), a wider cell (where the site was the same) by 0.005 eV (0.3%), and more held layers by 0.05 eV (3.1%), where the percentages are of those energies' mean size.", "method": "Plane-wave PAW DFT in our DFT code. rev-vdW-DF2 made the structures and vibrations, from starts that learned potentials proposed, and r²SCAN+rVV10, optB88-vdW and RPBE are single points on those structures. optB88-vdW is close kin to rev-vdW-DF2, so their agreement shows little, and RPBE has no dispersion, so it binds large fragments too weakly. A star marks what is adsorbed. Each fragment is alone in its cell on a clean face, where a film that grows is crowded and rough. Energies are electronic, with no zero-point energy unless they say so. The slab is Mo48Si24, with its lowest 32 atoms held, in a cell of 1.35 nm² by 22.5 Å, with a dipole correction. Its k-mesh is 2×2 shifted for structures and 3×3 shifted for energies, which are extrapolated from a Gaussian smearing of 0.2 eV. Each energy had a search for lower electronic states. rev-vdW-DF2's also tested for a magnet, and the other methods have spin only where it found one. Wavenumbers are with the slab held still, so by the reduced mass the stretch of a bond to one of its atoms is too low, by up to about half where that atom is much the lighter. Reactants and products are each at their lowest found, and apart, from runs that aren't among those timed here. Atoms count as bonded within 1.22 times the sum of their covalent radii plus 0.1 Å, and hollows of different stacking aren't told apart.", "search": "The learned potential PET-MAD began 18 scans and 40 guesses with the bonds half made, and refined the lowest, which it also tried at 24 other places. Another learned potential climbed from 32 copies of the lowest tops. DFT tried 3 of the lowest paths, and a lower one may exist. Moves between sites and conformers are taken to be faster than the step. One calculator jumped between all these structures, which is the likely cause of any warning on its trajectory's energy.", "known_errors": ["Against 15 barriers of small molecules on Ru, Rh, Ir and NiAl, derived from measurements (three are those of functionals that match molecular beams, one of them RPBE), the mean absolute error was 0.41 eV (46% of the mean size) in rev-vdW-DF2, 0.50 (55%) in r²SCAN+rVV10, 0.35 (39%) in optB88-vdW and 0.16 (18%) in RPBE. On average rev-vdW-DF2 put the 7 from the gas 0.56 eV (77%) too low, the 5 splittings on the surface 0.29 eV (31%) too low and the 3 recombinations 0.28 eV (22%) too high. In rev-vdW-DF2, 29 differences between them of over 0.2 eV (0.87 on average) were 58% off, and 86% had the right sign. So rev-vdW-DF2 missed our pass mark (0.2 eV and 25%, with differences under 50% off and 85% right in sign). RPBE met it. Trends between faces are barely tested. No measured case had a halogen, a precursor or a large ligand, or was on Mo or a silicide.", "A random 162 steps were searched again on PET-MAD alone, about three times as hard and from another seed. In rev-vdW-DF2 its top was over 0.1 eV lower (about 14% of a typical barrier) in 24, and that much higher in 11. Only 10 of the lower ones were converged saddles that lead to the products, and those were at most 0.5 eV lower.", "As a test of the program alone, VASP made r²SCAN+rVV10 single points on the same structures for 1099 steps of smaller fragments without spin. Its barriers differed from our DFT code's by a mean 0.004 eV (0.6% of their mean size), and by at most 0.03."], "outcome": "The top is a saddle that was converged on DFT's forces, with a negative curvature along its mode. DFT relaxations from its two sides gave the structures before and after it. Those could stop at 0.05 eV/Å, so either may be a shelf and no true minimum.", "top_above_the_reactants_eV": {"rev-vdW-DF2": -0.03, "r²SCAN+rVV10": -0.06, "optB88-vdW": -0.02, "RPBE": 0.01, "range": "0.07 eV, of values near zero (0.04 eV without RPBE)"}, "reaction_energy_eV": {"rev-vdW-DF2": -1.02, "r²SCAN+rVV10": -1.13, "optB88-vdW": -1.02, "RPBE": -1.23, "range": "0.21 eV, 19% of their mean size (0.11 eV without RPBE)", "signs": "agree"}, "rates": {"about": "By transition-state theory, at kT/h over the highest in free energy of the top and the two sides, with no tunnelling, diffusion or count of equivalent paths. Where two fragments meet, a constant is per site, and is to be multiplied by both coverages. The adsorbate's atoms vibrate harmonically on a rigid slab, with imaginary modes and those under 50 cm⁻¹ raised to that, which understates the entropy of what is loosely bound.", "°C": [200, 300, 400], "forward": {"rev-vdW-DF2_zero_point_change_to_the_top_eV": -0.02, "rev-vdW-DF2_prefactor_over_the_top_at_300_°C_per_s": "2.3e+12", "log10_rate_constant_per_s": {"rev-vdW-DF2": [12.9, 12.8, 12.8], "r²SCAN+rVV10": [13.0, 13.1, 13.0], "optB88-vdW": [12.8, 12.7, 12.7], "RPBE": [12.5, 12.5, 12.5], "range": [0.5, 0.6, 0.5], "range_without_RPBE": [0.2, 0.4, 0.3]}}, "backward": {"rev-vdW-DF2_zero_point_change_to_the_top_eV": -0.13, "rev-vdW-DF2_prefactor_over_the_top_at_300_°C_per_s": "7.4e+11", "log10_rate_constant_per_s": {"rev-vdW-DF2": [2.7, 4.3, 5.4], "r²SCAN+rVV10": [1.6, 3.6, 4.9], "optB88-vdW": [2.6, 4.2, 5.4], "RPBE": [0.0, 2.1, 3.5], "range": [2.7, 2.2, 1.9], "range_without_RPBE": [1.1, 0.7, 0.5]}}}, "in_rev-vdW-DF2": {"apart": {"HI*": "I to 1 Mo", "O*": "O to 2 Mo and 1 Si", "I*": "I to 1 Mo and 1 Si", "OH*": "O to 1 Si"}, "along_the_path": {"before": {"eV_against_the_top_on_the_structures_mesh": -0.05, "parting_I1–H2_Å": 1.66, "forming_H2–O3_Å": 2.61, "bonded": "I to 1 Mo; O to 2 Mo and 1 Si"}, "top": {"eV_against_the_top_on_the_structures_mesh": 0.0, "parting_I1–H2_Å": 1.72, "forming_H2–O3_Å": 1.69, "bonded": "I to 1 Mo; O to 2 Mo and 1 Si"}, "after": {"eV_against_the_top_on_the_structures_mesh": -0.66, "parting_I1–H2_Å": 2.44, "forming_H2–O3_Å": 1.0, "bonded": "I to 1 Mo; O to 1 Mo and 1 Si"}}, "at_the_top": {"bonds_to_the_slab_Å": {"I1–Mo(s)": [2.95], "O3–Si(s)": [1.71], "O3–Mo(s)": [2.3, 2.31]}, "own_bonds_Å": {"I1–H2": 1.72}, "bader_charge_e": -1.28, "bader_charges_e": {"I1": -0.05, "H2": 0.12, "O3": -1.36}, "work_function_eV": {"clean": 4.7, "with_it": 4.55}, "d_band_centre_of_the_bonded_atoms_when_clean_eV": -0.28, "largest_move_of_a_slab_atom_Å": 0.16, "wavenumbers_cm-1": "260i 42 67 93 244 524 569 609 1460", "structure_Å": "I1 0.00 0.00 2.43; H2 1.14 -1.27 2.19; O3 2.00 -2.07 0.98; Mo(s) -0.42 0.03 -0.49; Mo(s) 0.53 -2.99 -0.53; Mo(s) 3.53 -2.86 -0.55; Si(s) 2.00 -0.73 -0.07"}}, "notes": ["In r²SCAN+rVV10 the top lies below the reactants or the products, so the barrier is only the rise to the higher of those."], "run_times": ["a search for a fragment's poses with the learned potential PET-MAD (74 atoms): 96 s on 16 vCPUs (AMD EPYC).", "a search for a step's saddles with the learned potential PET-MAD (75 atoms): 561 s on 16 vCPUs (AMD EPYC).", "rev-vdW-DF2 search for a saddle and its ends in our DFT code, with the learned potential PET-MAD choosing the steps (75 atoms): 970 s on 16 vCPUs (Intel Xeon).", "rev-vdW-DF2 relaxation of a slab in our DFT code (72 atoms): 31 s on 16 vCPUs (AMD EPYC).", "rev-vdW-DF2 single point on a slab in our DFT code, with a search for lower electronic states, 3 runs (72 to 75 atoms): 19 to 334 s each on 16 vCPUs (AMD EPYC).", "r²SCAN+rVV10 single point on a slab in our DFT code, with a search for lower electronic states, 2 runs (72 to 75 atoms): 95 to 164 s each on 16 vCPUs (AMD EPYC).", "optB88-vdW single point on a slab in our DFT code, with a search for lower electronic states, 2 runs (72 to 75 atoms): 30 to 71 s each on 16 vCPUs (AMD EPYC).", "RPBE single point on a slab in our DFT code, with a search for lower electronic states, 2 runs (72 to 75 atoms): 39 to 53 s each on 16 vCPUs (AMD EPYC).", "searches for saddles and their ends with a learned potential, and not DFT (75 atoms): 14 s on one shared H100.", "rev-vdW-DF2 force constants of an adsorbate by finite differences in our DFT code (75 atoms): 290 s on 16 vCPUs (AMD EPYC)."]}